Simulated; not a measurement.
{"formula": "SrRuZnP", "space_group": "P4/nmm", "property": "electric field gradients and quadrupole couplings", "method": {"name": "r²SCAN", "program": "dft", "known_error": "In our tests on 74 crystals, 83 quadrupole couplings of various elements lay typically 10% from the measured ones, and within 25% four times in five, though small ones can be far off."}, "notes": ["The gradients are for atoms at rest. Vzz is the tensor's principal value of largest size. A coupling is the size of eQVzz/h, for the isotope's tabulated quadrupole moment Q (Stone, IAEA, INDC(NDS)-0833, 2021)."], "caution": "Some of these results are doubtful; see the notes after them.", "values": {"sites": {"Sr": {"Vzz_1e21_V_per_m2": -6.89, "asymmetry": 0.0, "isotope": "87Sr", "quadrupole_coupling_size_MHz": 50.8, "highest_NQR_line_MHz": 8.47}, "Ru": {"Vzz_1e21_V_per_m2": 6.48, "asymmetry": 0.0, "isotope": "101Ru", "quadrupole_coupling_size_MHz": 72.1, "highest_NQR_line_MHz": 21.6}, "Zn": {"Vzz_1e21_V_per_m2": 1.03, "asymmetry": 0.0, "Vzz_axis": "along c", "isotope": "67Zn", "quadrupole_coupling_size_MHz": 3.05, "highest_NQR_line_MHz": 0.914}, "P": {"Vzz_1e21_V_per_m2": -1.78, "asymmetry": 0.0}}}, "structure": {"origin_choice": 2, "cell": {"a": 3.967, "c": 11.235}, "sites": [["Sr", "2c", 0.25, 0.25, 0.2463], ["Ru", "2a", 0.75, 0.25, 0], ["Zn", "2b", 0.75, 0.25, 0.5], ["P", "2c", 0.25, 0.25, 0.8935]], "relaxed_in": "r²SCAN", "starting_structure": "a calculated one from the Alexandria database"}, "ground_state": {"method": "r²SCAN", "program": "dft", "energy_above_hull_meV_per_atom": 105, "magnetic_order": "none"}, "notes_on_the_results": {"notes": ["At Zn, a coarser mesh of k-points changes the gradient by 20%.", "At Sr, Ru and P, a coarser mesh of k-points may change the gradient by up to a quarter, or by 0.04 × 10²¹ V/m² where it is small."]}, "run_times": {"this_property": ["r²SCAN single point with electric field gradients (8 atoms, 2,250 k-points): 13 s on 16 vCPUs (AMD EPYC).", "r²SCAN single point with electric field gradients (8 atoms, 1,024 k-points): 23 s on 4 vCPUs (AMD EPYC).", "Together these used 5.0 vCPU-minutes."]}}